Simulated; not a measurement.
{"material": "P4/mmm CuAu(001) on Pnna GeAsSe(001)", "family": "metals on semiconductors and insulators", "design": {"substrate": "GeAsSe", "film": "CuAu", "fit": 1}, "method": "One abrupt interface between two stoichiometric slabs in vacuum, at 0 K, with the film strained to the substrate. Indices are on the axes of each space group's standard setting. Each crystal was relaxed beforehand in r²SCAN+rVV10 in VASP. The learned potential PET-MAD ranked its faces and endings, and with D3 chose the arrangement, and but for magnetic metals and some other magnets set the film's thinning and inner displacements and each slab's far face, which DFT holds as they are. r²SCAN+rVV10 in our DFT code (PAW, 480 eV, dipole correction) relaxed up to 6 Å on each side of the interface, and the same atoms of each slab alone, for up to three pairs of endings. The values are those of the pair with the highest work of separation less the cost of its two cuts, which is the potential's less what the bare slabs gain in DFT. Band edges are those of the unstrained bulk crystals in HSE06, plus any spin–orbit shift from r²SCAN in VASP, lined up by the atoms' potentials in each slab's middle, and followed to the interface along any field there.", "check_against_measurements": {"summary": "The barriers were compared with published measurements on 249 pairs, whatever face was measured and with a pair's two barriers related by its measured gap, and were 0.45 eV off for electrons and 0.53 for holes (root mean square), with the largest misses on wide gaps. Their differences between two substrates under one metal beat predicting none, though for electrons only narrowly without the gaps of over 5 eV, but those between two metals on one substrate didn't: they were 0.44 eV off against 0.38, though 70% of those measured at 0.2 eV or more had the right sign. The works were compared with those of 62 pairs, mostly from liquid drops on ceramics or glass and then raised by 28% (the median by which the solid metals' calculated surface energies exceed their liquids' measured surface tensions), and were 0.76 J/m² too high on average, most of all on nitrides, SiC and diamond, and their differences were worse than predicting none (1.04 against 0.54 J/m²). The dipole is unchecked. Where two metals' barriers were calculated to differ by 0.65 eV or more, the measured difference was typically a third of that, so a ranking of metals is the calculation's, and may not hold in real contacts. The 25 electron barriers that were calculated at 0.6 eV or less, with 1.5 eV or more for holes, were 0.5 eV too low on average. About a fifth of the library was added after this comparison: most of its magnets, ordered alloys and semimetals, every crystal of over 24 atoms, and those with Pr, Nd or a noble gas. Eleven electron barriers with those metals, seven of them Cr's, were then 0.77 eV off, or 0.43 without Cr on BN, which was 2.2 eV too low. Three more were stopped unfinished.", "properties": {"electron barrier": {"bar": "missed, with an error in a change of substrate of 0.63 eV, against a bar of 0.40 and 1.31 for predicting no change", "least_change_taken_as_resolved": "0.65 eV"}, "hole barrier": {"bar": "missed, with an error in a change of substrate of 0.80 eV, against a bar of 0.40 and 1.71 for predicting no change", "least_change_taken_as_resolved": "0.8 eV"}}, "failed": {"a barrier's change between two metals on one substrate": "an error of 0.44 eV, against a bar of 0.40 and 0.38 for predicting no change", "work of separation": "an error in a change of 1.04 J/m², against a bar of 0.45 and 0.54 for predicting no change"}}, "warnings": ["Nothing tests how far the two crystals would react in time, or whether this interface could be grown. Other faces, endings or oxygen contents can give very different values."], "caution": "Some of these results are doubtful; see the notes after them.", "substrate": {"formula": "GeAsSe", "space_group": "Pnna", "face": "(001)", "cells_in_the_ending": 1, "outer_planes_before_relaxing": "As₂Se₂, Ge₃ at 1.6 Å, Ge at 1.8 Å", "on_the_relaxed_bare_face": "each element's outermost atom lies at a depth of 0.0 Å for Se, 0.3 Å for As and 1.5 Å for Ge", "hse06_gap_eV": 2.28, "r2scan_rvv10_gap_without_spin_orbit_coupling_eV": 1.83, "spin_orbit_coupling_included": true, "bare_ionisation_energy_eV": 6.04, "bare_electron_affinity_eV": 3.76}, "film": {"formula": "CuAu", "space_group": "P4/mmm", "face": "(001)", "cells_in_the_ending": 1, "outer_planes_before_relaxing": "Cu, Au at 1.7 Å", "on_the_relaxed_bare_face": "each element's outermost atom lies at a depth of 0.0 Å for Cu and 1.6 Å for Au", "note": "The lattice lengths are the unstrained crystal's, and the bare levels the strained film's.", "bare_work_function_eV": 4.41}, "fit": "13 cells of CuAu(001) on 2 of GeAsSe(001), with [2-30] along [100], in 103.7 Å² and 200 atoms; the film is strained by −2.5% and −2.5% in the plane and +4.9% along its normal", "values": {"electron_barrier_eV": 1.06, "hole_barrier_eV": 1.21, "work_of_separation_J_per_m2": 1.32, "shortest_distance_across_A": 2.33, "interface_dipole_eV": -0.42}, "standard_errors": {}, "definitions": {"electron_barrier_eV": "The substrate's conduction edge less the Fermi level.", "hole_barrier_eV": "The Fermi level less the substrate's valence edge.", "work_of_separation_J_per_m2": "The energy to part the interface into two relaxed slabs, with the film still strained.", "shortest_distance_across_A": "The shortest distance between an atom of the substrate and one of the film.", "interface_dipole_eV": "How far joining raises the film's levels against the substrate's, from where a common vacuum level puts them."}, "search": ["the learned potential PET-MAD, with D3's dispersion, relaxed 32 placings of 2 pairs of endings, and has a work of separation of 1.46 J/m² for this one", "GeAsSe ends, before relaxing and in one cell of its face, in As₂Se₂, Ge₃ at 1.6 Å, Ge at 1.8 Å", "CuAu ends, before relaxing and in one cell of its face, in Cu, Au at 1.7 Å"], "other_endings": ["in the same DFT with CuAu ending in Au, Cu at 1.7 Å, which ranks 0.70 J/m² behind: electron barrier 0.70 eV, hole barrier 1.58 eV, dipole +0.51 eV and work of separation 0.63 J/m², with a bare work function of 4.96 eV for CuAu and Au–As nearest across (its joined cell's furthest atom, of As, moved 0.20 Å)"], "bonding": "shortest distance across 2.33 Å (Cu–Se, the film's atom first); contacts within 1.17 times their covalent radii and 0.7 Å of both atoms' shortest: Cu–Se 9.6 per nm² at 2.33–2.93 Å, Cu–As 11.6 per nm² at 2.36–2.64 Å", "structure": {"cell_A": [[10.182, 0.0, 0.0], [0.0, 10.189, 0.0], [0.0, 0.0, 50.4]], "symbols": "Se Se As As Ge Ge Ge Ge As As Se Se Se Se As As Ge Ge Ge Ge As As Se Se Se Se As As Ge Ge Ge Ge As As Se Se Se Se As As Ge Ge Ge Ge As As Se Se Se Se As As Ge Ge Ge Ge As As Se Se Se Se As As Ge Ge Ge Ge As As Se Se Se Se As As Ge Ge Ge Ge As As Se Se Se Se As As Ge Ge Ge Ge As As Se Se Au Cu Au Cu Au Cu Au Cu Au Cu Au Cu Au Cu Au Cu Au Cu Au Cu Au Cu Au Cu Au Cu Au Cu Au Cu Au Cu Au Cu Au Cu Au Cu Au Cu Au Cu Au Cu Au Cu Au Cu Au Cu Au Cu Au Cu Au Cu Au Cu Au Cu Au Cu Au Cu Au Cu Au Cu Au Cu Au Cu Au Cu Au Cu Au Cu Au Cu Au Cu Au Cu Au Cu Au Cu Au Cu Au Cu Au Cu Au Cu Au Cu Au Cu Au Cu Au Cu", "substrate_atoms": 96, "positions_from_the_learned_potential_A": [[4.74, 1.58, 7.44], [2.9, 8.61, 7.44], [0.4, 5.96, 7.72], [2.15, 4.23, 7.72], [3.82, 10.19, 8.92], [1.52, 7.64, 9.12], [1.03, 2.56, 9.12], [3.82, 5.1, 9.32], [0.41, 9.31, 10.52], [2.15, 0.88, 10.52], [4.72, 3.49, 10.8], [2.92, 6.7, 10.8], [0.36, 6.69, 13.42], [2.18, 3.5, 13.42], [4.69, 0.87, 13.65], [2.95, 9.32, 13.65], [1.27, 5.09, 14.9], [3.6, 2.55, 15.08], [4.04, 7.64, 15.08], [1.27, 0.0, 15.26], [4.69, 4.22, 16.51], [2.95, 5.97, 16.51], [0.36, 8.6, 16.74], [2.18, 1.59, 16.74], [4.73, 1.59, 19.34], [2.91, 8.6, 19.34], [0.4, 5.97, 19.58], [2.15, 4.22, 19.58], [3.82, 0.0, 20.83], [1.5, 7.64, 21.0], [1.05, 2.55, 21.0], [3.82, 5.09, 21.18], [0.4, 9.32, 22.43], [2.15, 0.87, 22.43], [4.73, 3.5, 22.66], [2.91, 6.69, 22.66], [0.4, 6.51, 25.36], [2.13, 3.43, 25.38], [4.73, 0.82, 25.29], [2.91, 9.38, 25.28], [1.42, 5.04, 26.96], [4.06, 2.77, 26.72], [3.59, 7.43, 26.72], [1.44, 0.19, 26.94], [5.1, 4.5, 29.18], [2.55, 5.71, 29.19], [0.68, 8.68, 28.5], [2.64, 1.54, 28.57], [9.83, 1.58, 7.44], [7.99, 8.61, 7.44], [5.49, 5.96, 7.72], [7.24, 4.23, 7.72], [8.91, 10.19, 8.92], [6.61, 7.64, 9.12], [6.12, 2.56, 9.12], [8.91, 5.1, 9.32], [5.5, 9.31, 10.52], [7.24, 0.88, 10.52], [9.81, 3.49, 10.8], [8.02, 6.7, 10.8], [5.46, 6.69, 13.42], [7.27, 3.5, 13.42], [9.78, 0.87, 13.65], [8.04, 9.32, 13.65], [6.36, 5.09, 14.9], [8.69, 2.55, 15.08], [9.13, 7.64, 15.08], [6.36, 0.0, 15.26], [9.78, 4.22, 16.51], [8.04, 5.97, 16.51], [5.46, 8.6, 16.74], [7.27, 1.59, 16.74], [9.82, 1.59, 19.34], [8.0, 8.6, 19.34], [5.49, 5.97, 19.58], [7.24, 4.22, 19.58], [8.91, 0.0, 20.83], [6.59, 7.64, 21.0], [6.14, 2.55, 21.0], [8.91, 5.09, 21.18], [5.49, 9.32, 22.43], [7.24, 0.87, 22.43], [9.82, 3.5, 22.66], [8.0, 6.69, 22.66], [5.52, 6.78, 25.38], [7.25, 3.69, 25.38], [9.73, 0.97, 25.55], [8.11, 9.25, 25.54], [6.23, 5.18, 26.96], [8.57, 2.58, 26.98], [9.25, 7.62, 26.97], [6.21, 10.01, 26.94], [9.73, 4.17, 28.47], [8.11, 6.03, 28.47], [5.0, 8.67, 28.58], [6.97, 1.51, 28.51], [6.57, 6.67, 42.96], [6.96, 4.71, 41.23], [6.57, 6.67, 39.44], [6.96, 4.71, 37.65], [6.57, 6.67, 35.85], [6.94, 4.69, 34.07], [6.53, 6.69, 32.37], [7.02, 4.83, 30.55], [0.3, 7.45, 42.96], [0.69, 5.49, 41.23], [0.3, 7.45, 39.44], [0.69, 5.49, 37.65], [0.3, 7.45, 35.85], [0.71, 5.51, 34.07], [0.32, 7.45, 32.24], [0.63, 5.37, 30.55], [8.13, 9.02, 42.96], [8.52, 7.06, 41.23], [8.14, 9.02, 39.44], [8.53, 7.06, 37.65], [8.13, 9.02, 35.85], [8.54, 7.08, 34.08], [8.13, 9.02, 32.31], [8.5, 7.07, 30.56], [4.22, 8.24, 42.96], [4.61, 6.28, 41.23], [4.22, 8.24, 39.44], [4.61, 6.28, 37.65], [4.22, 8.24, 35.85], [4.58, 6.3, 34.07], [4.2, 8.29, 32.19], [4.67, 6.48, 30.39], [1.87, 9.8, 42.96], [2.26, 7.84, 41.23], [1.87, 9.81, 39.44], [2.26, 7.85, 37.65], [1.87, 9.8, 35.85], [2.26, 7.87, 34.04], [1.88, 9.79, 32.15], [2.26, 7.82, 30.36], [9.7, 1.18, 42.96], [10.09, 9.41, 41.23], [9.7, 1.18, 39.44], [10.09, 9.41, 37.65], [9.7, 1.18, 35.85], [10.13, 9.4, 34.05], [9.7, 1.18, 32.31], [9.96, 9.48, 30.49], [7.35, 2.75, 42.96], [7.74, 0.79, 41.23], [7.35, 2.75, 39.44], [7.74, 0.79, 37.65], [7.35, 2.75, 35.85], [7.7, 0.8, 34.05], [7.33, 2.76, 32.24], [7.87, 0.72, 30.49], [5.78, 0.4, 42.96], [6.17, 8.63, 41.23], [5.79, 0.4, 39.44], [6.18, 8.63, 37.65], [5.78, 0.4, 35.85], [6.14, 8.68, 34.05], [5.77, 0.41, 32.15], [6.37, 8.55, 30.49], [3.43, 1.97, 42.96], [3.83, 0.01, 41.23], [3.44, 1.97, 39.44], [3.83, 0.01, 37.65], [3.43, 1.97, 35.85], [3.83, 0.01, 34.03], [3.45, 1.92, 32.19], [3.82, 0.01, 30.2], [1.08, 3.53, 42.96], [1.48, 1.57, 41.23], [1.09, 3.54, 39.44], [1.48, 1.58, 37.65], [1.08, 3.53, 35.85], [1.51, 1.52, 34.05], [1.12, 3.52, 32.36], [1.28, 1.64, 30.49], [8.92, 5.1, 42.96], [9.31, 3.14, 41.23], [8.92, 5.1, 39.44], [9.31, 3.14, 37.65], [8.92, 5.1, 35.85], [9.29, 3.13, 34.08], [8.92, 5.1, 32.35], [9.33, 3.13, 30.55], [5.0, 4.32, 42.96], [5.39, 2.36, 41.23], [5.0, 4.32, 39.44], [5.39, 2.36, 37.65], [5.0, 4.32, 35.85], [5.39, 2.33, 34.04], [4.98, 4.31, 32.3], [5.39, 2.39, 30.36], [2.65, 5.88, 42.96], [3.04, 3.93, 41.23], [2.65, 5.89, 39.44], [3.04, 3.93, 37.65], [2.65, 5.89, 35.85], [3.07, 3.9, 34.07], [2.67, 5.89, 32.3], [2.98, 3.72, 30.39]], "relaxed_positions_A": [[4.74, 1.58, 7.44], [2.9, 8.61, 7.44], [0.4, 5.96, 7.72], [2.15, 4.23, 7.72], [3.82, 10.19, 8.92], [1.52, 7.64, 9.12], [1.03, 2.56, 9.12], [3.82, 5.1, 9.32], [0.41, 9.31, 10.52], [2.15, 0.88, 10.52], [4.72, 3.49, 10.8], [2.92, 6.7, 10.8], [0.36, 6.69, 13.42], [2.18, 3.5, 13.42], [4.69, 0.87, 13.65], [2.95, 9.32, 13.65], [1.27, 5.09, 14.9], [3.6, 2.55, 15.08], [4.04, 7.64, 15.08], [1.27, 0.0, 15.26], [4.69, 4.22, 16.51], [2.95, 5.97, 16.51], [0.36, 8.6, 16.74], [2.18, 1.59, 16.74], [4.73, 1.59, 19.34], [2.91, 8.6, 19.34], [0.4, 5.97, 19.58], [2.15, 4.22, 19.58], [3.82, 0.0, 20.83], [1.5, 7.64, 21.0], [1.05, 2.55, 21.0], [3.82, 5.09, 21.18], [0.4, 9.32, 22.43], [2.15, 0.87, 22.43], [4.73, 3.5, 22.66], [2.91, 6.69, 22.66], [0.41, 6.47, 25.38], [2.12, 3.35, 25.36], [4.72, 0.82, 25.26], [2.92, 9.38, 25.25], [1.41, 4.96, 26.95], [4.05, 2.74, 26.73], [3.59, 7.46, 26.73], [1.44, 0.18, 26.92], [5.04, 4.46, 29.13], [2.61, 5.75, 29.12], [0.68, 8.68, 28.5], [2.63, 1.5, 28.57], [9.83, 1.58, 7.44], [7.99, 8.61, 7.44], [5.49, 5.96, 7.72], [7.24, 4.23, 7.72], [8.91, 10.19, 8.92], [6.61, 7.64, 9.12], [6.12, 2.56, 9.12], [8.91, 5.1, 9.32], [5.5, 9.31, 10.52], [7.24, 0.88, 10.52], [9.81, 3.49, 10.8], [8.02, 6.7, 10.8], [5.46, 6.69, 13.42], [7.27, 3.5, 13.42], [9.78, 0.87, 13.65], [8.04, 9.32, 13.65], [6.36, 5.09, 14.9], [8.69, 2.55, 15.08], [9.13, 7.64, 15.08], [6.36, 0.0, 15.26], [9.78, 4.22, 16.51], [8.04, 5.97, 16.51], [5.46, 8.6, 16.74], [7.27, 1.59, 16.74], [9.82, 1.59, 19.34], [8.0, 8.6, 19.34], [5.49, 5.97, 19.58], [7.24, 4.22, 19.58], [8.91, 0.0, 20.83], [6.59, 7.64, 21.0], [6.14, 2.55, 21.0], [8.91, 5.09, 21.18], [5.49, 9.32, 22.43], [7.24, 0.87, 22.43], [9.82, 3.5, 22.66], [8.0, 6.69, 22.66], [5.53, 6.86, 25.36], [7.24, 3.73, 25.38], [9.71, 0.96, 25.54], [8.12, 9.24, 25.54], [6.23, 5.24, 26.95], [8.56, 2.58, 26.96], [9.27, 7.62, 26.96], [6.21, 10.02, 26.92], [9.7, 4.16, 28.49], [8.13, 6.04, 28.49], [5.01, 8.7, 28.58], [6.97, 1.53, 28.5], [6.57, 6.67, 42.95], [6.96, 4.71, 41.22], [6.57, 6.67, 39.43], [6.96, 4.71, 37.63], [6.57, 6.67, 35.84], [6.95, 4.69, 34.07], [6.53, 6.69, 32.38], [6.96, 4.85, 30.54], [0.3, 7.45, 42.95], [0.69, 5.49, 41.22], [0.3, 7.45, 39.43], [0.69, 5.49, 37.63], [0.3, 7.45, 35.84], [0.7, 5.51, 34.07], [0.32, 7.44, 32.23], [0.69, 5.35, 30.54], [8.13, 9.02, 42.95], [8.52, 7.06, 41.22], [8.14, 9.02, 39.43], [8.52, 7.06, 37.63], [8.13, 9.02, 35.84], [8.55, 7.07, 34.07], [8.13, 9.03, 32.31], [8.5, 7.08, 30.57], [4.22, 8.23, 42.95], [4.61, 6.28, 41.22], [4.22, 8.24, 39.43], [4.61, 6.28, 37.63], [4.22, 8.24, 35.84], [4.59, 6.3, 34.08], [4.19, 8.28, 32.2], [4.71, 6.45, 30.42], [1.87, 9.8, 42.95], [2.26, 7.84, 41.22], [1.87, 9.8, 39.43], [2.26, 7.84, 37.63], [1.87, 9.8, 35.84], [2.26, 7.88, 34.04], [1.88, 9.79, 32.15], [2.25, 7.79, 30.4], [9.7, 1.18, 42.95], [10.09, 9.41, 41.22], [9.7, 1.18, 39.43], [10.09, 9.41, 37.63], [9.7, 1.18, 35.84], [10.13, 9.39, 34.04], [9.7, 1.18, 32.31], [9.96, 9.46, 30.5], [7.35, 2.75, 42.95], [7.74, 0.79, 41.22], [7.35, 2.75, 39.43], [7.74, 0.79, 37.63], [7.35, 2.75, 35.84], [7.7, 0.81, 34.04], [7.33, 2.76, 32.23], [7.87, 0.74, 30.5], [5.78, 0.4, 42.95], [6.17, 8.63, 41.22], [5.79, 0.4, 39.43], [6.17, 8.63, 37.63], [5.78, 0.4, 35.84], [6.13, 8.68, 34.05], [5.77, 0.41, 32.15], [6.35, 8.57, 30.51], [3.43, 1.96, 42.95], [3.82, 0.01, 41.22], [3.44, 1.97, 39.43], [3.82, 0.01, 37.63], [3.43, 1.97, 35.84], [3.83, 0.01, 34.03], [3.46, 1.93, 32.2], [3.82, 0.01, 30.24], [1.08, 3.53, 42.95], [1.47, 1.57, 41.22], [1.09, 3.53, 39.43], [1.48, 1.57, 37.63], [1.08, 3.53, 35.84], [1.52, 1.52, 34.05], [1.12, 3.51, 32.38], [1.3, 1.64, 30.51], [8.91, 5.1, 42.95], [9.31, 3.14, 41.22], [8.92, 5.1, 39.43], [9.31, 3.14, 37.63], [8.92, 5.1, 35.84], [9.29, 3.13, 34.07], [8.92, 5.1, 32.32], [9.34, 3.12, 30.57], [5.0, 4.32, 42.95], [5.39, 2.36, 41.22], [5.0, 4.32, 39.43], [5.39, 2.36, 37.63], [5.0, 4.32, 35.84], [5.39, 2.32, 34.04], [4.97, 4.32, 32.32], [5.4, 2.42, 30.4], [2.65, 5.88, 42.95], [3.04, 3.92, 41.22], [2.65, 5.89, 39.43], [3.04, 3.93, 37.63], [2.65, 5.88, 35.84], [3.06, 3.9, 34.08], [2.68, 5.88, 32.32], [2.94, 3.75, 30.42]], "largest_force_eV_per_A": 0.038}, "notes_on_the_results": {"known_limit": "Against measurements of liquid metals on crystals with a gap, this method's works of separation did worse than predicting no change. They are those of ideal, clean faces, and can be many times the measured ones, above all on diamond, SiC and nitrides. ", "warnings": ["The calculated cell of CuAu differs in shape from its measured one by over 5%, so the fit and the strains may not be the real crystal's."]}, "run_times": ["structure search with the learned potential PET-MAD and D3 (200 atoms): 512 s on 16 vCPUs (AMD EPYC).", "r²SCAN+rVV10 potentials and edges of a bulk crystal in our DFT code (24 atoms): 32 s on 16 vCPUs (Intel Xeon).", "HSE06 band edges of a bulk crystal in our DFT code (24 atoms): 33 s on 60 vCPUs (Intel Xeon).", "r²SCAN+rVV10 relaxation of a slab in our DFT code, 5 runs (96 to 200 atoms): 55 to 1,329 s each on 16 vCPUs (AMD EPYC, Intel Xeon).", "r²SCAN+rVV10 single point of a slab in our DFT code, 2 runs (200 atoms): 727 to 749 s each on 60 vCPUs (Intel Xeon).", "r²SCAN+rVV10 single point of a slab in our DFT code, 3 runs (96 to 104 atoms): 166 to 292 s each on 16 vCPUs (AMD EPYC)."]}